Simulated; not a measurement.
{"formula": "BiAlF6", "space_group": "R-3", "property": "band gap", "method": {"name": "HSE06, without phonons or spin–orbit coupling, but for the values that name the coupling", "program": "dft", "known_error": "In our tests on 56 compounds of Tl, Pb or Bi, HSE06 without spin–orbit coupling missed the measured gap by 0.5 eV on average, and was usually too wide."}, "notes": ["The change that spin–orbit coupling makes to the gap is from HSE06 made self-consistent with it.", "In our tests on 16 gaps under 4 eV, HSE06 with the coupling was 0.2 eV narrower than measured on average, and it can be 1 eV narrower in an ionic crystal.", "Coordinates of k are in the reciprocal axes of the conventional cell."], "structure": {"cell": {"a": 5.199, "c": 14.19}, "sites": [["Bi", "3a", 0, 0, 0], ["Al", "3b", 0, 0, 0.5], ["F", "18f", 0.0044, 0.2856, 0.5739]], "relaxed_in": "r²SCAN", "starting_structure": "a calculated one from the Alexandria database"}, "values": {"band_gap_eV": 7.07, "gap_type": "direct", "valence_top_at": "zone-boundary point k = (0, 0, 1.5)", "conduction_bottom_at": "zone-boundary point k = (0, 0, 1.5)", "least_direct_gap_eV": 7.07, "band_gap_with_spin_orbit_eV": 6.04, "gap_type_with_spin_orbit": "indirect", "least_direct_gap_with_spin_orbit_eV": 6.07}, "ground_state": {"method": "r²SCAN", "program": "dft", "energy_above_hull_meV_per_atom": 52, "band_gap_eV": 6.1, "band_gap_with_spin_orbit_eV": 5.07, "magnetic_order": "none"}, "run_times": {"this_property": ["HSE06 single point (8 atoms, 4×4×4 k-mesh): 9 s on 16 vCPUs (AMD EPYC).", "HSE06 single point with band energies (8 atoms, 50 k-points, bands at 1 k-point): 12 s on 16 vCPUs (AMD EPYC).", "HSE06+SOC single point with band energies (8 atoms, 50 k-points, bands at 1 k-point): 86 s on 16 vCPUs (AMD EPYC).", "Together these used 29 vCPU-minutes."]}}